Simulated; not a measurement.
{"formula": "Ge5TeSe4", "space_group": "C2/m", "property": "effective masses", "method": {"name": "HSE06 with spin–orbit coupling and without phonons, as the bare bands' conductivity masses, averaged over each edge's carriers at 300 K", "program": "dft"}, "notes": ["Coordinates of k are in the reciprocal axes of the conventional cell."], "caution": "Some of these results are doubtful; see the notes after them.", "values": {"electron_mass_mₑ": 0.15, "electron_mass_in_the_lightest_direction_mₑ": 0.12, "electron_mass_in_the_heaviest_direction_mₑ": 0.26, "electron_density_of_states_mass_mₑ": 0.21, "effective_density_of_conduction_states_at_300_K_per_cm3": 2.4e+18, "hole_mass_mₑ": 0.051, "hole_mass_in_the_lightest_direction_mₑ": 0.041, "hole_mass_in_the_heaviest_direction_mₑ": 0.069, "hole_density_of_states_mass_mₑ": 0.086, "effective_density_of_valence_states_at_300_K_per_cm3": 6.3e+17}, "structure": {"cell": {"a": 13.344, "b": 4.028, "c": 9.889, "beta": 119.41}, "sites": [["Ge", "2a", 0, 0, 0], ["Ge", "4i", 0.2057, 0, 0.8047], ["Ge", "4i", 0.4012, 0, 0.6166], ["Te", "2c", 0, 0, 0.5], ["Se", "4i", 0.2017, 0, 0.2914], ["Se", "4i", 0.406, 0, 0.1058]], "relaxed_in": "r²SCAN", "starting_structure": "a calculated one from the Alexandria database"}, "ground_state": {"method": "r²SCAN", "program": "dft", "energy_above_hull_meV_per_atom": 104, "magnetic_order": "none"}, "notes_on_the_results": {"notes": ["Electrons at 300 K, from the DFT code's levels in HSE06, with spin–orbit coupling. The sums are on a k-mesh of 61,952 points, calculated only where there are carriers. HSE06's levels were found at 452 distinct points, and give a gap of 0.30 eV. Of the electrons, 55% lie in one valley at the zone-boundary point k = (1, 0, −0.5), 37% in two valleys at the zone-boundary point k = (0.5, 0.5, −0.5), 0.03 eV further from the gap and 8% in one valley at the zone-boundary point k = (0, 0, 0.5), 0.06 eV further from the gap.", "Over all their valleys, the conductivity mass is 0.26 mₑ at 10° from the normal to the ab plane and 0.12 across that direction, with a harmonic mean of 0.15. The density-of-states mass is 0.21 mₑ, and so the complexity factor is 1.7, which is that mass over the conductivity mass's harmonic mean in all three directions, both unrounded, to the power 3/2. Among the calculated states within 0.1 eV of the edge and the valleys within 0.2 eV, the next band lies at least 0.27 eV higher at the same wavevector. At the centre of the edge's valley, the two are 0.35 eV apart.", "HSE06 can misplace one valley against another by 0.1 eV. The assured values, the least that such an error leaves, are 0.14 mₑ for the density-of-states mass and 1.0 for the complexity factor, with no valley beyond 0.2 eV moved towards the edge. Within such an error, in any valley, the conductivity mass is about 0.14 to 0.16 mₑ as the harmonic mean, 0.10 to 0.13 in the lightest direction and 0.18 to 0.38 in the heaviest.", "By our limits, HSE06 was made self-consistent on a thinned k-mesh here. In our tests such a mesh left light masses up to 7% off where the direct gap was under 0.8 eV.", "The least direct gap is only 0.30 eV. Light masses often go nearly as that gap, and then share HSE06's error in it. Their mean at 300 K can be well above the mass at the edge itself.", "Holes at 300 K, from the DFT code's levels in HSE06, with spin–orbit coupling. The sums are on a k-mesh of 267,264 points, calculated only where there are carriers. HSE06's levels were found at 267 distinct points, and give a gap of 0.30 eV. Of the holes, 51% lie in one valley at the zone-boundary point k = (1, 0, −0.5), 26% in one valley at the zone-boundary point k = (0, 0, 0.5), 0.02 eV further from the gap and 23% in two valleys at the zone-boundary point k = (0.5, 0.5, −0.5), 0.04 eV further from the gap.", "Over all their valleys, the conductivity mass is 0.041 mₑ along b, 0.051 at 10° from the normal to the bc plane and 0.069 at 10° from c, with a harmonic mean of 0.051. The density-of-states mass is 0.086 mₑ, and so the complexity factor is 2.2, which is that mass over the conductivity mass's harmonic mean in all three directions, both unrounded, to the power 3/2. Among the calculated states within 0.1 eV of the edge and the valleys within 0.2 eV, the next band lies at least 0.50 eV lower at the same wavevector. At the centre of the edge's valley, the two are 0.73 eV apart.", "HSE06 can misplace one valley against another by 0.1 eV. The assured values, the least that such an error leaves, are 0.056 mₑ for the density-of-states mass and 1.2 for the complexity factor, with no valley beyond 0.2 eV moved towards the edge. Within such an error, in any valley, the conductivity mass is about 0.051 to 0.053 mₑ as the harmonic mean, 0.036 to 0.044 in the lightest direction and 0.069 to 0.16 in the heaviest.", "The remaining notes are on the crystal's structure and ground state.", "In r²SCAN, a gap as narrow as this crystal's is often half the real one, or less."], "on_the_method": {"known_error": "We have no test on so narrow a gap, and in our tests on 15 crystals without moments and with gaps over 1 eV, HSE06's electron masses were typically 10% from the measured ones, while holes' are less sure."}}, "run_times": {"this_property": ["HSE06 single point with band energies, 3 runs (10 atoms, 81 k-points, bands at 5 k-points): 41 to 47 s each on 16 vCPUs (AMD EPYC), summing to 2.2 min.", "r²SCAN single point with band energies, 2 runs (10 atoms, 30 k-points, bands at 86 k-points): 25 to 62 s each on 4 vCPUs.", "r²SCAN+SOC single point with band energies, 111 runs (10 atoms, 30 k-points): from 14 s (bands at 6 k-points) to 53 s (bands at 47 k-points) on 32 vCPUs (AMD EPYC), summing to 64 min.", "HSE06+SOC single point with band energies, 93 runs (10 atoms, 30 k-points): from 1.7 min (bands at 4 k-points) to 2.9 min (bands at 8 k-points) on 32 vCPUs (AMD EPYC), summing to 3.4 h.", "Together these used 145 vCPU-hours."]}}